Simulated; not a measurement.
{"formula": "Ca3CmTi4O12", "space_group": "Pm", "property": "relaxed structure and formation energy", "method": {"name": "r²SCAN+U (U = 1.4 eV on Ti)", "program": "dft", "known_error": "On oxides and halides with a U in our tests, it missed measured formation enthalpies by 0.03 eV per atom and volumes by 1% on average."}, "notes": ["DFT took every step of the relaxation. No distortion of lower symmetry was looked for, except any that an order of spins or orbitals brings, so the crystal may be unstable against one.", "The values with spin–orbit coupling rest on a further run, with no atom moved and the spins started along c. All the others leave it out. With Pa to Cm we haven't tested the coupling's effect on the formation energy against measurement, and it can differ much between functionals and between programs.", "The hull is built from a list of measured and predicted phases of these elements, in the same method. Most of those were relaxed by a learned potential and then loosely by DFT, which in a few left the potential's cell as it was.", "The energies of the metals with a U, and of O₂, F₂ and Cl₂, each have a shift that is fitted to measured formation enthalpies.", "The density takes Cm's mass number as 247.", "The states at the Fermi level are averaged over about 0.1 eV.", "A label such as Ca1 counts that element's sites, in the structure's order.", "Our list of phases has no other structure of this formula, so none was compared.", "Nearly all the compounds of Cm from which the hull is built are copies of like elements' compounds, so a missing competing phase is likelier than usual.", "Curium has no stable isotope, so this crystal is radioactive.", "r²SCAN+U can choose the wrong magnetic order, or give one to a crystal that really has none."], "caution": "Some of these results are doubtful; see the notes after them.", "structure": {"cell": {"a": 5.395, "b": 7.682, "c": 5.493, "beta": 90.15}, "sites": [["Ca", "1a", 0, 0, 0], ["Ca", "1a", 0.4831, 0, 0.5015], ["Ca", "1b", 0.5025, 0.5, 0.5909], ["Cm", "1b", 0.9814, 0.5, 0.0952], ["Ti", "2c", 0.4899, 0.2462, 0.0444], ["Ti", "2c", 0.9936, 0.2467, 0.547], ["O", "1a", 0.5712, 0, 0.0697], ["O", "1a", 0.9115, 0, 0.5645], ["O", "1b", 0.0729, 0.5, 0.5296], ["O", "1b", 0.4117, 0.5, 0.0225], ["O", "2c", 0.1977, 0.2111, 0.2514], ["O", "2c", 0.2857, 0.2069, 0.7542], ["O", "2c", 0.7026, 0.296, 0.3329], ["O", "2c", 0.7856, 0.2912, 0.8377]], "relaxed_in": "r²SCAN+U (U = 1.4 eV on Ti)", "before_relaxation": {"source": "a guess, made by putting other elements into another crystal's structure, with its cell estimated from like compounds, by learned potentials and a fit to DFT's volumes", "space_group": "Pm", "cell": {"a": 5.379, "b": 7.678, "c": 5.507, "beta": 90.15}, "sites": [["Ca", "1a", 0, 0, 0], ["Ca", "1a", 0.479, 0, 0.4984], ["Ca", "1b", 0.5023, 0.5, 0.5898], ["Cm", "1b", 0.9793, 0.5, 0.0972], ["Ti", "2c", 0.489, 0.2469, 0.0429], ["Ti", "2c", 0.9923, 0.2472, 0.5468], ["O", "1a", 0.5703, 0, 0.0686], ["O", "1a", 0.908, 0, 0.5637], ["O", "1b", 0.0742, 0.5, 0.5225], ["O", "1b", 0.4048, 0.5, 0.0189], ["O", "2c", 0.1971, 0.2121, 0.2506], ["O", "2c", 0.2828, 0.2064, 0.753], ["O", "2c", 0.7042, 0.2985, 0.3291], ["O", "2c", 0.7848, 0.2952, 0.8361]]}}, "values": {"formation_energy_eV_per_atom": -3.458, "energy_above_hull_meV_per_atom": 0, "band_gap_eV": 0.0, "states_at_fermi_level_per_eV_per_atom": 0.15, "unenhanced_sommerfeld_coefficient_mJ_per_K2_per_mol_of_atoms": 0.35, "density_g_per_cm3": 5.48, "volume_Å3_per_atom": 11.38, "magnetic_order": "ferromagnetic", "kind_of_order_is_decided_in_this_method": true, "net_moment_μB_per_formula_unit": 6.0, "formation_energy_with_spin_orbit_eV_per_atom": -3.454, "band_gap_with_spin_orbit_eV": 0.0, "states_at_fermi_level_with_spin_orbit_per_eV_per_atom": 0.15, "dimensions_of_bonding": 3, "is_polar": true, "nearest_neighbours_Å": {"Ti–O": 1.95, "Ca–O": 2.34, "Cm–O": 2.36}, "neighbours": {"Ca1, Ca2 and Ca3": "8 O at 2.34 to 2.73 Å [2 more O at 3.10 to 3.16 Å]", "Cm": "8 O at 2.36 to 2.65 Å [2 more O at 3.10 to 3.15 Å]", "Ti1 and Ti2": "6 O at 1.95 to 2.00 Å [TiO₆ octahedron]", "O1 and O2": "2 Ti at 1.95 Å (153° apart) and 2 Ca at 2.34 to 2.44 Å", "O3 and O4": "2 Ti at 1.99 to 2.00 Å (155° apart), 1 Ca at 2.34 to 2.42 Å and 1 Cm at 2.36 to 2.44 Å", "O5 and O8": "2 Ti at 1.96 to 1.99 Å (152 to 155° apart), 2 Ca at 2.38 to 2.67 Å and 1 Cm at 2.38 to 2.65 Å", "O6": "2 Ti at 1.96 and 1.97 Å (154° apart) and 3 Ca (1 at 2.37, 1 at 2.60 and 1 at 2.69 Å)", "O7": "2 Ti at 1.99 and 2.00 Å (152° apart), 2 Ca at 2.37 and 2.73 Å and 1 Cm at 2.54 Å"}, "shortest_distances_of_other_pairs_Å": {"Ca–Ti": 3.13, "Cm–Ti": 3.15, "Ca–Cm": 3.76, "Ti–Ti": 3.78, "Ca–Ca": 3.79}, "lowest_mixture_of_other_formulas": [{"formula": "CaTiO3", "space_group": "Pnma", "share_of_atoms": 0.5, "formation_energy_eV_per_atom": -3.455, "structure_is_from": "the Materials Project"}, {"formula": "CaCmTi2O6", "space_group": "Pc", "share_of_atoms": 0.5, "formation_energy_eV_per_atom": -3.458, "structure_is_by_analogy": true}], "energy_above_that_mixture_meV_per_atom": -2}, "notes_on_the_results": {"notes": ["Through its 8 O, Ca1 shares faces with 2 Ti, edges with 2 Ca, 2 Cm and 4 Ti, and corners with 6 Ca and 2 Ti. Through its 8 O, Ca2 shares faces with 2 Ti, edges with 4 Ca and 4 Ti, and corners with 2 Ca, 4 Cm and 2 Ti. Through its 8 O, Ca3 shares faces with 2 Ti, edges with 2 Ca, 2 Cm and 4 Ti, and corners with 4 Ca, 2 Cm and 2 Ti. Through its 8 O, Cm shares faces with 2 Ti, edges with 4 Ca and 4 Ti, and corners with 6 Ca and 2 Ti. Through its 6 O, Ti1 shares faces with 2 Ca, edges with 2 Ca and 2 Cm, and corners with 2 Ca and 6 Ti (Ti–O–Ti 152 to 155°). Through its 6 O, Ti2 shares faces with 1 Ca and 1 Cm, edges with 4 Ca, and corners with 1 Ca, 1 Cm and 6 Ti (Ti–O–Ti 152 to 155°).", "The formation energy is relative to fcc Ca, antiferromagnetic distorted double hcp Cm, Ti's fitted energy and O₂'s fitted energy.", "The relaxed crystal is itself among the listed phases, one built by analogy with a form of Ca₃YTi₄O₁₂.", "Occupations of the d shells' natural orbitals, out of 1 for each spin, with U = 1.4 eV on Ti: Ti1, majority 0.29, 0.28, 0.27, 0.24, 0.18 and minority 0.27 × 2, 0.16, 0.15 × 2; Ti2, majority 0.35, 0.28 × 2, 0.20, 0.18 and minority 0.27 × 2, 0.15 × 2, 0.14.", "The electrons with a U may settle in several states, and this is the lowest that a search found in this cell.", "Its Fermi level lies about 0.6 eV above a gap of about 2.1 eV, with 1 electron between them for every 20 atoms.", "The crystal comes out as a metal with its U, which suits insulators: a U favours moments, and an order of charges or orbitals that would open a gap can be missed."]}, "run_times": {"relaxation_and_ground_state": ["r²SCAN+U single point, 4 runs (20 atoms, spin-polarised): from 49 s (24 k-points, light settings) to 2.4 min (36 k-points) on 4 vCPUs (Intel Xeon), summing to 6.8 min.", "r²SCAN+U single point, 40 runs (spin-polarised): from 35 s (20 atoms, 108 k-points, light settings) to 6.4 min (40 atoms, 240 k-points) on 16 vCPUs, summing to 78 min.", "r²SCAN+U search for the lowest filling of the orbitals, 2 runs (20 atoms, 12 k-points, spin-polarised, light settings): 33 to 55 s each on 4 vCPUs (Intel Xeon).", "r²SCAN+U relaxation, 3 runs (spin-polarised): from 3.6 min (20 atoms, 180 k-points, 6 steps) to 27 min (40 atoms, 105 k-points, 11 steps) on 16 vCPUs, summing to 57 min.", "r²SCAN+U single point with band energies, 2 runs (20 atoms, 480 k-points, spin-polarised): 5.1 min (bands at 14 k-points) and 6.7 min (bands at 260 k-points) on 16 vCPUs (Intel Xeon).", "r²SCAN+U single point with density of states (20 atoms, 90 k-points, 720-point k-mesh for the density of states, spin-polarised): 89 s on 16 vCPUs (Intel Xeon).", "r²SCAN+U+SOC single point with density of states (20 atoms, 90 k-points, 720-point k-mesh for the density of states): 13 min on 32 vCPUs (Intel Xeon).", "Together these used 47 vCPU-hours."]}}